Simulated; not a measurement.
{"formula": "PrOs4B4", "space_group": "P4_2/n", "property": "surface energy and work function", "of": {"face": "(0 0 1)", "termination": "Os2B2, with Pr at 0.44 Å beneath it as cut"}, "method": {"name": "r²SCAN on a slab", "program": "our DFT code", "known_error": "In our r²SCAN tests, work functions were 0.2 eV too low on average and up to 0.7 (37 faces of 16 crystals), and five elements' mean surface energies within 21% of measurement; compounds' are untested."}, "notes": ["The surface stress is rough: in our test on one face of a metal, it went from 0.8 to 1.9 N/m with the mesh and the thickness.", "The cut breaks 17.3 Os–Os (2.78 to 2.93 Å), 13.8 Os–B (2.17 to 2.18 Å), 6.9 Pr–B (2.93 Å), 6.9 Pr–Os (3.22 Å) and 3.5 B–B (1.78 Å) bonds per nm², besides 6.9 Pr–B (3.47 Å) contacts, for the two new faces together.", "The slab is bare and stoichiometric. A learned potential (PET-OMat) chose its cut and starting positions, from which r²SCAN relaxed it. A reconstruction may have been missed, and no other thickness was tried.", "The values leave out spin–orbit coupling.", "The remaining notes are on the crystal's structure and ground state.", "Pr is calculated as trivalent, with its 4f electrons held in the core, so their moment and levels are left out. Its PAW file is pslibrary's, regenerated with an added f projector that was set by agreement with VASP.", "The ground state's values with spin–orbit coupling are our DFT code's without it, plus the changes that VASP finds in r²SCAN, since our DFT code can't add it with our PAW files that hold 4f electrons in the core."], "values": {"surface_energy_J_per_m2": 3.0, "work_function_eV": 4.2, "tensile_surface_stress_averaged_over_directions_N_per_m": 2.8, "outer_atoms_move_out_from_slab_middle_A": {"B": -0.17, "Os": -0.19}}, "structure": {"origin_choice": 2, "cell": {"a": 7.613, "c": 3.986}, "sites": [["Pr", "2a", 0.25, 0.25, 0.25], ["Os", "8g", 0.1044, 0.6442, 0.1395], ["B", "8g", 0.0314, 0.9145, 0.1406]], "relaxed_in": "r²SCAN", "starting_structure": "a calculated one from the Materials Project", "slab": {"atoms": 54, "thickness_A": 12.0, "surface_cell": {"a": 7.61, "b": 7.61, "gamma": 90.0}}}, "ground_state": {"method": "r²SCAN", "program": "our DFT code", "energy_above_hull_meV_per_atom": 0, "magnetic_order_without_4f_moments": "none"}, "run_times": {"this_property": ["The learned potential PET-OMat, first guess at the structure, which DFT may not use (18 atoms): 6 s on 4 vCPUs (Intel Xeon).", "The learned potential PET-OMat, screening and relaxations of candidate slabs, 3 runs (at most 112 atoms): from 89 s (1 face) to 7.3 min (13 faces) on 16 vCPUs, summing to 11 min.", "Our DFT code, r²SCAN relaxation in a fixed cell, 5 runs (cell with vacuum): from 76 s (54 atoms, 25 k-points, 8 steps) to 2.2 min (72 atoms, 25 k-points, 7 steps) on 16 vCPUs (Intel Xeon), summing to 8.8 min.", "Our DFT code, r²SCAN single point, 10 runs: from 19 s (18 atoms, 1,008 k-points) to 2.3 min (36 atoms, 546 k-points) on 16 vCPUs, summing to 13 min.", "Together these used 8.6 vCPU-hours.", "These runs were for 5 cuts of its faces together."]}}